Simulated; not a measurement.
{"material": "amorphous CaO on monolayer WSe₂", "family": "amorphous insulators on monolayer channels", "design": {"channel": "WSe2", "host": "Ca", "guest": null, "share": 0.5, "nitrogen": 0}, "what": "one periodic stack of amorphous CaO and monolayer WSe₂, with two interfaces", "formula": "Ca66W12H8O70Se24", "method": "A stack is periodic, with one perfect trigonal prismatic sheet of 12 formula units between the two faces of a film of the insulator. The film was melted and quenched alone by the learned potential PET-MAD, with every mass set to 25 u, and four hydrogens on each face, which extra anions balance (two H₂O in an oxide). Restraints kept it within 21 Å, the anions apart, and each hydrogen on an anion near its face. That potential, with D3's dispersion, laid the sheet on the film and set the stack's height. Then r²SCAN+rVV10 relaxed its atoms for up to about eight steps at Γ, and r²SCAN at one other k-point lined up the sheet and the film's middle by the potentials at their atoms. The insulator's edges are medians over 6 cells of the glass alone, which PET-MAD quenched and r²SCAN relaxed. They are from PBE0 with 1/ε∞ of exact exchange, in one snapshot of PET-MAD's zero-point and 300 K vibrations. The sheet is cut from the 2H crystal, as r²SCAN+rVV10 relaxes that. Its edges are the free sheet's in HSE06, each moved as spin–orbit coupling moves r²SCAN's. The code is our DFT code, but for the crystal, the spin–orbit shifts and the glass's ε∞, which are VASP's.", "check_against_measurements": {"summary": "This method failed its check, against 20 barriers for holes by photoemission on MoS₂ and WS₂ of one or more layers. A change of insulator was 1.31 eV off (root mean square), where 0.5 was allowed and predicting no change gives 1.28. The values were 1.0 eV off, and the worst, one each of TiO₂ and ZnO, 2.5 eV. Three changes of channel on silica were 0.95 eV off, against 0.57. Six conduction edges by internal photoemission were from 0.4 eV too low to 1.4 eV too high. These figures are from before hydrogen was tethered to the anions in the melt. The channel's gap, which the barrier for electrons subtracts, is unchecked, as are the density, the permittivity and the bonds.", "properties": {}}, "caveats": ["The barriers rest on the dipoles of the film's faces, which the potential and the assumed amount of hydrogen set, and the standard errors leave that out. The potential feels no long-range field, and nothing keeps a film unpolarised. So a stack's barriers are for the film's middle, between faces whose own can differ by 2 eV. An insulator that is grown on a sheet may meet it quite differently, and its screening of the sheet's gap isn't included.", "A stack has a gap if r²SCAN gives it over 0.3 eV at its one k-point. The others are averaged in, and the mean is unsound if they are the majority.", "By our own rule, a cell is partly crystallised if its cations' strongest Bragg peak is over half a perfect crystal's. Glassy ones have 0.15 to 0.4 of it, and some lie between.", "The hybrid's gaps of these glasses can miss those of real films by about 2 eV either way. Silica's is 9.9 eV against a measured 8.9 (Afanas'ev and Stesmans, 2000).", "The quick quench leaves defects in some films, such as molecules of water, or silicon with under four anions."], "caution": "Some of these results are doubtful; see the notes after them.", "this_stack": {"electron_barrier_ev": 2.235, "hole_barrier_ev": 0.77, "r2scan_gap_at_one_k_point_ev": 1.08}, "mean_of_all_stacks": {"electron_barrier_ev": 2.471, "hole_barrier_ev": 0.534, "percent_with_a_gap": 81.25}, "partly_crystallised": false, "strongest_bragg_peak_of_the_cations": 0.274, "closest_pair_across_without_hydrogen": {"atoms": "Se–O", "angstrom": 2.74}, "hydrogens_on_no_anion": 0, "oxygens_with_two_or_more_hydrogens": 0, "quench_ps": 15.6, "structure_from_learned_potential": {"lattice_angstrom": [[11.424, 0.0, 0.0], [-5.712, 9.894, 0.0], [0.0, 0.0, 26.727]], "sites_fractional": [["W", 0.1741, 0.6774, 0.058], ["Se", 0.8424, 0.3457, 0.997], ["Se", 0.8445, 0.3466, 0.1214], ["W", 0.3414, 0.012, 0.0584], ["Se", 0.007, 0.678, 0.9963], ["Se", 0.0109, 0.6808, 0.1215], ["W", 0.1767, 0.18, 0.059], ["Se", 0.8411, 0.8445, 0.9975], ["Se", 0.8441, 0.8463, 0.1217], ["W", 0.3419, 0.5118, 0.0595], ["Se", 0.0083, 0.1779, 0.9969], ["Se", 0.0081, 0.178, 0.1207], ["W", 0.5097, 0.845, 0.0591], ["Se", 0.1761, 0.5107, 0.9964], ["Se", 0.1748, 0.5128, 0.1213], ["W", 0.5065, 0.3467, 0.0608], ["Se", 0.1754, 0.0133, 0.9962], ["Se", 0.1763, 0.0123, 0.1207], ["W", 0.6748, 0.6797, 0.0604], ["Se", 0.3427, 0.3461, 0.9971], ["Se", 0.3403, 0.3452, 0.1223], ["W", 0.841, 0.0114, 0.0593], ["Se", 0.5093, 0.6775, 0.9975], ["Se", 0.5077, 0.6789, 0.1223], ["W", 0.6785, 0.1798, 0.0597], ["Se", 0.3437, 0.8451, 0.996], ["Se", 0.3405, 0.8441, 0.1198], ["W", 0.8441, 0.5124, 0.0598], ["Se", 0.5116, 0.1832, 0.9995], ["Se", 0.5087, 0.1783, 0.1208], ["W", 0.0097, 0.8459, 0.059], ["Se", 0.674, 0.5109, 0.0005], ["Se", 0.6765, 0.5129, 0.1225], ["W", 0.0092, 0.346, 0.0588], ["Se", 0.6759, 0.0128, 0.9973], ["Se", 0.6748, 0.0114, 0.1219], ["Ca", 0.0623, 0.781, 0.5386], ["Ca", 0.1161, 0.4121, 0.6726], ["Ca", 0.0894, 0.9975, 0.3605], ["O", 0.0041, 0.4217, 0.5969], ["Ca", 0.408, 0.1843, 0.3415], ["Ca", 0.9097, 0.3247, 0.3717], ["Ca", 0.6376, 0.9269, 0.5727], ["Ca", 0.189, 0.3211, 0.317], ["O", 0.0133, 0.3366, 0.4882], ["Ca", 0.272, 0.7508, 0.756], ["O", 0.1118, 0.7481, 0.8041], ["O", 0.0463, 0.9055, 0.2124], ["Ca", 0.823, 0.8124, 0.4312], ["Ca", 0.8131, 0.2936, 0.7427], ["Ca", 0.0125, 0.154, 0.7523], ["O", 0.762, 0.2516, 0.2342], ["O", 0.726, 0.3568, 0.6704], ["Ca", 0.6334, 0.4506, 0.7355], ["O", 0.1341, 0.697, 0.2893], ["Ca", 0.1843, 0.5294, 0.4508], ["Ca", 0.3967, 0.7488, 0.8728], ["Ca", 0.5297, 0.4615, 0.2708], ["O", 0.9257, 0.2036, 0.6819], ["O", 0.8828, 0.5018, 0.3622], ["O", 0.6127, 0.1006, 0.7482], ["O", 0.5712, 0.9546, 0.4824], ["O", 0.8765, 0.7598, 0.7954], ["O", 0.4249, 0.2022, 0.8481], ["O", 0.8004, 0.4609, 0.7962], ["O", 0.1269, 0.1168, 0.8185], ["O", 0.7496, 0.7967, 0.5168], ["Ca", 0.9388, 0.551, 0.6366], ["Ca", 0.2801, 0.1045, 0.457], ["O", 0.5772, 0.0274, 0.6328], ["O", 0.7128, 0.8498, 0.6449], ["Ca", 0.9006, 0.4409, 0.5192], ["O", 0.0643, 0.8965, 0.4523], ["O", 0.2314, 0.0004, 0.3057], ["O", 0.3618, 0.5217, 0.4784], ["Ca", 0.3329, 0.8551, 0.4701], ["Ca", 0.7847, 0.7883, 0.7214], ["O", 0.1429, 0.7379, 0.6112], ["O", 0.2312, 0.7087, 0.4028], ["O", 0.435, 0.9333, 0.8383], ["O", 0.1435, 0.3998, 0.3862], ["Ca", 0.107, 0.2378, 0.4395], ["Ca", 0.3603, 0.85, 0.6342], ["O", 0.4005, 0.7294, 0.6923], ["O", 0.9064, 0.2256, 0.801], ["O", 0.3167, 0.9949, 0.5226], ["O", 0.63, 0.853, 0.8827], ["Ca", 0.1992, 0.856, 0.2356], ["Ca", 0.6848, 0.5663, 0.5065], ["Ca", 0.5547, 0.7433, 0.3264], ["Ca", 0.5069, 0.1522, 0.6782], ["Ca", 0.9593, 0.9857, 0.5157], ["O", 0.7559, 0.1385, 0.3346], ["O", 0.7537, 0.5915, 0.2679], ["O", 0.9015, 0.049, 0.4325], ["Ca", 0.6299, 0.3852, 0.8524], ["Ca", 0.354, 0.338, 0.6763], ["O", 0.2152, 0.359, 0.7401], ["Ca", 0.2072, 0.6002, 0.5679], ["Ca", 0.8049, 0.1359, 0.4856], ["Ca", 0.6742, 0.3848, 0.4166], ["O", 0.2841, 0.9347, 0.7108], ["O", 0.1634, 0.2958, 0.2269], ["Ca", 0.6873, 0.7178, 0.8354], ["O", 0.714, 0.271, 0.552], ["O", 0.417, 0.2329, 0.6195], ["O", 0.003, 0.9754, 0.711], ["O", 0.0282, 0.1072, 0.3017], ["O", 0.255, 0.2146, 0.3877], ["O", 0.4367, 0.2546, 0.7363], ["O", 0.429, 0.0125, 0.2285], ["O", 0.8078, 0.602, 0.4412], ["Ca", 0.9362, 0.2165, 0.2512], ["Ca", 0.1759, 0.1068, 0.2423], ["O", 0.7469, 0.5998, 0.8918], ["Ca", 0.6086, 0.9277, 0.7029], ["O", 0.1159, 0.646, 0.4996], ["O", 0.391, 0.5287, 0.3136], ["Ca", 0.4783, 0.6327, 0.6298], ["O", 0.7287, 0.2385, 0.4383], ["Ca", 0.3432, 0.3083, 0.801], ["Ca", 0.6309, 0.3862, 0.5981], ["Ca", 0.2934, 0.8675, 0.3449], ["O", 0.4137, 0.2445, 0.255], ["Ca", 0.5981, 0.0364, 0.3961], ["O", 0.0295, 0.3954, 0.2954], ["O", 0.4881, 0.8888, 0.332], ["Ca", 0.423, 0.0747, 0.7808], ["O", 0.0511, 0.5192, 0.7242], ["Ca", 0.9222, 0.0296, 0.6403], ["O", 0.0258, 0.9329, 0.5906], ["Ca", 0.9449, 0.624, 0.7479], ["Ca", 0.9204, 0.5126, 0.278], ["O", 0.6683, 0.2023, 0.8805], ["Ca", 0.6791, 0.0339, 0.821], ["Ca", 0.1031, 0.4374, 0.7938], ["O", 0.8826, 0.6885, 0.6777], ["Ca", 0.4489, 0.071, 0.8976], ["Ca", 0.0911, 0.8709, 0.6633], ["Ca", 0.6166, 0.0255, 0.2698], ["Ca", 0.0887, 0.9245, 0.7809], ["Ca", 0.2086, 0.5782, 0.3283], ["Ca", 0.8371, 0.0026, 0.343], ["O", 0.8829, 0.8257, 0.349], ["Ca", 0.4503, 0.6105, 0.7544], ["O", 0.5539, 0.406, 0.3535], ["Ca", 0.9341, 0.6458, 0.8518], ["Ca", 0.7827, 0.7227, 0.6015], ["O", 0.4033, 0.0414, 0.4087], ["Ca", 0.0197, 0.6807, 0.4169], ["Ca", 0.5469, 0.1554, 0.5019], ["Ca", 0.5373, 0.7356, 0.4837], ["O", 0.1786, 0.1873, 0.5167], ["O", 0.7161, 0.8951, 0.2726], ["O", 0.5159, 0.3389, 0.4844], ["O", 0.6003, 0.6981, 0.4056], ["O", 0.4261, 0.7501, 0.5703], ["O", 0.5737, 0.5455, 0.5778], ["Ca", 0.7581, 0.6036, 0.3508], ["O", 0.5387, 0.5435, 0.6927], ["Ca", 0.2491, 0.0908, 0.5748], ["Ca", 0.0726, 0.2879, 0.5602], ["Ca", 0.7919, 0.2224, 0.6201], ["Ca", 0.8608, 0.8176, 0.2574], ["O", 0.8695, 0.0943, 0.5652], ["O", 0.3027, 0.6107, 0.8126], ["O", 0.8486, 0.5849, 0.5634], ["Ca", 0.424, 0.4699, 0.3986], ["O", 0.6468, 0.8315, 0.7716], ["O", 0.2641, 0.423, 0.6099], ["O", 0.544, 0.5066, 0.8055], ["Ca", 0.3825, 0.3958, 0.537], ["H", 0.4314, 0.1728, 0.2441], ["H", 0.2047, 0.3775, 0.2077], ["H", 0.4613, 0.0449, 0.1954], ["H", 0.714, 0.2634, 0.2072], ["H", 0.7284, 0.604, 0.9266], ["H", 0.7543, 0.2343, 0.8964], ["H", 0.0981, 0.1148, 0.8523], ["H", 0.6615, 0.8782, 0.9165]]}, "structure_after_r2scan": {"lattice_angstrom": [[11.424, 0.0, 0.0], [-5.712, 9.894, 0.0], [0.0, 0.0, 26.727]], "sites_fractional": [["W", 0.1209, 0.7082, 0.0595], ["Se", 0.7895, 0.3763, 0.9971], ["Se", 0.79, 0.3761, 0.1224], ["W", 0.2885, 0.0434, 0.0595], ["Se", 0.9566, 0.7097, 0.997], ["Se", 0.9574, 0.7105, 0.1235], ["W", 0.1241, 0.2098, 0.0586], ["Se", 0.7915, 0.8755, 0.9983], ["Se", 0.7922, 0.8769, 0.1231], ["W", 0.2899, 0.5426, 0.0593], ["Se", 0.9559, 0.2091, 0.9967], ["Se", 0.9582, 0.2095, 0.1219], ["W", 0.4566, 0.8751, 0.0593], ["Se", 0.1222, 0.5419, 0.997], ["Se", 0.1225, 0.542, 0.122], ["W", 0.4554, 0.3762, 0.0598], ["Se", 0.1228, 0.0422, 0.9964], ["Se", 0.1232, 0.0435, 0.1226], ["W", 0.6232, 0.7106, 0.0607], ["Se", 0.2904, 0.3767, 0.9963], ["Se", 0.2896, 0.376, 0.1216], ["W", 0.7911, 0.0428, 0.0599], ["Se", 0.4569, 0.7089, 0.9971], ["Se", 0.4553, 0.7093, 0.1227], ["W", 0.624, 0.2088, 0.0599], ["Se", 0.2892, 0.8758, 0.997], ["Se", 0.2885, 0.8754, 0.1211], ["W", 0.7912, 0.5434, 0.06], ["Se", 0.4572, 0.2107, 0.9978], ["Se", 0.4562, 0.2094, 0.1221], ["W", 0.9589, 0.8764, 0.0603], ["Se", 0.6218, 0.5437, 0.9993], ["Se", 0.6231, 0.5424, 0.1228], ["W", 0.9554, 0.3751, 0.0596], ["Se", 0.6243, 0.0419, 0.9973], ["Se", 0.6235, 0.0408, 0.1217], ["Ca", 0.0731, 0.7716, 0.5404], ["Ca", 0.1303, 0.4079, 0.6724], ["Ca", 0.1037, 0.9916, 0.3614], ["O", 0.016, 0.4139, 0.5975], ["Ca", 0.4216, 0.1795, 0.3421], ["Ca", 0.9204, 0.318, 0.3697], ["Ca", 0.6518, 0.9182, 0.5724], ["Ca", 0.1988, 0.3109, 0.3178], ["O", 0.0294, 0.3304, 0.4896], ["Ca", 0.2698, 0.7307, 0.7499], ["O", 0.1252, 0.7488, 0.8031], ["O", 0.0667, 0.8956, 0.209], ["Ca", 0.8395, 0.8079, 0.4322], ["Ca", 0.8235, 0.2837, 0.7416], ["Ca", 0.0254, 0.1499, 0.7514], ["O", 0.7646, 0.19, 0.2124], ["O", 0.7371, 0.3471, 0.6698], ["Ca", 0.6433, 0.4382, 0.7342], ["O", 0.163, 0.6999, 0.2893], ["Ca", 0.1971, 0.5211, 0.4511], ["Ca", 0.4158, 0.7447, 0.8685], ["Ca", 0.5483, 0.4585, 0.2734], ["O", 0.9397, 0.1982, 0.6822], ["O", 0.9063, 0.504, 0.3627], ["O", 0.6247, 0.0906, 0.749], ["O", 0.5866, 0.9494, 0.4807], ["O", 0.8815, 0.7459, 0.7969], ["O", 0.4365, 0.1907, 0.8483], ["O", 0.8124, 0.45, 0.7952], ["O", 0.1311, 0.1155, 0.8214], ["O", 0.7617, 0.7907, 0.5172], ["Ca", 0.9495, 0.5424, 0.6371], ["Ca", 0.2903, 0.0948, 0.4576], ["O", 0.5915, 0.0186, 0.6328], ["O", 0.724, 0.8407, 0.6461], ["Ca", 0.9167, 0.4347, 0.5205], ["O", 0.078, 0.8916, 0.4528], ["O", 0.2466, 0.9959, 0.3052], ["O", 0.3765, 0.5136, 0.477], ["Ca", 0.3483, 0.846, 0.4725], ["Ca", 0.7901, 0.7757, 0.7215], ["O", 0.1543, 0.7287, 0.6119], ["O", 0.2476, 0.7023, 0.4034], ["O", 0.4593, 0.9356, 0.842], ["O", 0.1506, 0.3902, 0.3858], ["Ca", 0.1184, 0.2304, 0.4401], ["Ca", 0.3737, 0.8434, 0.6326], ["O", 0.409, 0.7158, 0.6905], ["O", 0.9167, 0.2176, 0.8022], ["O", 0.3321, 0.9891, 0.5229], ["O", 0.6441, 0.8412, 0.8842], ["Ca", 0.2287, 0.862, 0.2374], ["Ca", 0.699, 0.5628, 0.507], ["Ca", 0.5623, 0.7298, 0.3279], ["Ca", 0.5161, 0.1403, 0.678], ["Ca", 0.9722, 0.9789, 0.5175], ["O", 0.7744, 0.1317, 0.3273], ["O", 0.7746, 0.5852, 0.2686], ["O", 0.9128, 0.0422, 0.4311], ["Ca", 0.6414, 0.3755, 0.8503], ["Ca", 0.3682, 0.3315, 0.676], ["O", 0.2288, 0.3537, 0.7403], ["Ca", 0.219, 0.5918, 0.5684], ["Ca", 0.8185, 0.1315, 0.4858], ["Ca", 0.689, 0.3794, 0.4182], ["O", 0.3084, 0.9276, 0.706], ["O", 0.1623, 0.2803, 0.2253], ["Ca", 0.694, 0.7025, 0.8363], ["O", 0.7284, 0.2586, 0.5497], ["O", 0.4298, 0.2261, 0.6196], ["O", 0.0125, 0.9659, 0.7135], ["O", 0.0372, 0.0935, 0.3014], ["O", 0.2685, 0.2093, 0.3875], ["O", 0.4464, 0.2428, 0.7369], ["O", 0.4512, 0.0215, 0.2263], ["O", 0.8227, 0.5969, 0.442], ["Ca", 0.9415, 0.2052, 0.2545], ["Ca", 0.186, 0.1006, 0.2426], ["O", 0.7602, 0.5813, 0.8933], ["Ca", 0.6144, 0.9155, 0.7033], ["O", 0.1288, 0.6392, 0.4997], ["O", 0.4005, 0.5157, 0.3145], ["Ca", 0.4901, 0.6241, 0.629], ["O", 0.7458, 0.2313, 0.4344], ["Ca", 0.3524, 0.2956, 0.8015], ["Ca", 0.6424, 0.3736, 0.5958], ["Ca", 0.3099, 0.864, 0.3476], ["O", 0.4212, 0.2444, 0.2547], ["Ca", 0.614, 0.0321, 0.3947], ["O", 0.0406, 0.3939, 0.2933], ["O", 0.5022, 0.8815, 0.332], ["Ca", 0.4311, 0.0583, 0.781], ["O", 0.0662, 0.5167, 0.7247], ["Ca", 0.9331, 0.0199, 0.6414], ["O", 0.0385, 0.925, 0.5922], ["Ca", 0.9544, 0.6173, 0.7481], ["Ca", 0.9523, 0.5311, 0.2805], ["O", 0.694, 0.2071, 0.8815], ["Ca", 0.6933, 0.0242, 0.8208], ["Ca", 0.1138, 0.4279, 0.794], ["O", 0.8943, 0.6808, 0.6785], ["Ca", 0.4788, 0.0756, 0.8991], ["Ca", 0.1048, 0.8641, 0.665], ["Ca", 0.626, 0.0024, 0.2667], ["Ca", 0.0875, 0.9187, 0.7864], ["Ca", 0.2229, 0.5711, 0.3301], ["Ca", 0.8455, 0.9885, 0.3432], ["O", 0.9007, 0.8189, 0.3491], ["Ca", 0.4569, 0.5975, 0.7539], ["O", 0.5714, 0.3995, 0.3539], ["Ca", 0.9453, 0.635, 0.8505], ["Ca", 0.7936, 0.7122, 0.6029], ["O", 0.4201, 0.0389, 0.4089], ["Ca", 0.0362, 0.6763, 0.4202], ["Ca", 0.5591, 0.146, 0.4999], ["Ca", 0.5515, 0.73, 0.4826], ["O", 0.1921, 0.1793, 0.5172], ["O", 0.7228, 0.871, 0.2731], ["O", 0.5323, 0.334, 0.4848], ["O", 0.6179, 0.6895, 0.405], ["O", 0.4391, 0.7422, 0.5676], ["O", 0.5862, 0.5356, 0.5781], ["Ca", 0.7745, 0.5984, 0.3529], ["O", 0.5531, 0.5375, 0.6932], ["Ca", 0.2619, 0.0823, 0.5754], ["Ca", 0.0856, 0.2792, 0.5616], ["Ca", 0.804, 0.2132, 0.6197], ["Ca", 0.8796, 0.8109, 0.2592], ["O", 0.8829, 0.0863, 0.5661], ["O", 0.3103, 0.6048, 0.8104], ["O", 0.8611, 0.5764, 0.5639], ["Ca", 0.4383, 0.4589, 0.4], ["O", 0.6516, 0.8171, 0.773], ["O", 0.2782, 0.4174, 0.6101], ["O", 0.5517, 0.4938, 0.8061], ["Ca", 0.3954, 0.3888, 0.537], ["H", 0.4398, 0.1735, 0.2436], ["H", 0.2049, 0.3722, 0.214], ["H", 0.5032, 0.0632, 0.1967], ["H", 0.7251, 0.2472, 0.2125], ["H", 0.7319, 0.584, 0.9268], ["H", 0.7903, 0.2465, 0.8776], ["H", 0.0881, 0.1244, 0.8509], ["H", 0.683, 0.8689, 0.917]]}, "definitions": "The barrier for holes is the channel's valence edge less the insulator's, and that for electrons is the insulator's conduction edge less the channel's. By our own rule, the glass's valence edge passes over one filled level for every 20 anions, which in oxides usually puts it 0.2 to 0.7 eV under the highest, and with nitrogen can put it further. Its conduction edge passes over up to as many empty levels that are spread over fewer than ten atoms.", "notes_on_the_results": {"caveats": ["Half or more of this design's stacks partly crystallised, so its mean barriers aren't those of a wholly amorphous insulator."]}, "run_times": ["r²SCAN and HSE06 on the channel in our DFT code, 2 runs (3 to 12 atoms): 24 to 45 s each on 16 vCPUs (AMD EPYC, Intel Xeon).", "melt, quench and vibrations of the glass with PET-MAD, 6 runs (112 atoms): 1,870 to 2,284 s each on 4 vCPUs (AMD EPYC).", "r²SCAN relaxation of the glass in our DFT code, 6 runs (112 atoms): 133 to 741 s each on 16 vCPUs (AMD EPYC).", "levels of the glass in our DFT code, once with HSE06 and twice with dielectric-dependent PBE0, 6 runs (112 atoms): 326 to 710 s each on 16 vCPUs (AMD EPYC, Intel Xeon).", "melt and quench of the film with PET-MAD, 16 runs (144 atoms): 1,936 to 2,620 s each on 4 vCPUs (AMD EPYC).", "relaxation of the sheet on the film with PET-MAD and D3, 16 runs (180 atoms): 167 to 619 s each on 4 vCPUs (AMD EPYC, Intel Xeon).", "r²SCAN+rVV10 relaxation of the stack in our DFT code, 16 runs (180 atoms): 101 to 288 s each on 16 vCPUs (AMD EPYC, Intel Xeon)."]}